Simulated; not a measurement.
{"formula": "NbCrPd6", "space_group": "P4/mmm", "property": "orbital make-up of the electronic states", "method": {"name": "r²SCAN, with Löwdin's projections of the states", "program": "our DFT code", "known_error": "In our tests on 61 crystals, our DFT code and VASP agreed within 0.05 eV on a centre and 1 point on a share nine times in ten, but another choice of orbitals often changes a share by 10 to 60% of itself, and typically moves a centre by 0.1 eV, or by 0.3 for an early metal's d and 0.7 for a metal's p."}, "notes": ["Our DFT code projects the states on free atoms' orbitals, made orthogonal by Löwdin's method, and our own script averages over energy, so counts and shares are approximate.", "A shell's centre is the mean energy of the middle 80% of its filled states, over all its element's atoms, and its marks are the means around their 10% and 90% points. Its count includes its share of the bonds, so a formally empty shell has one too.", "Energies are from the Fermi level, and states are counted down to −12 eV, or −17 for Nb 4d and Cr 3d. A shell may have gaps between its marks, so its centre is a mean and needn't be a level. Weight in a distant band can pull a mark far out, and the centre too.", "Densities of states are of both spins, and are converged to about 5%, except beside narrow peaks and in dips. Those at the Fermi level are averaged over about 0.1 eV, so beside a steep edge they take in its tail.", "The rest of the states lies in shells that aren't named, such as most elements' outer s, or in no orbital, as between the atoms. Most metals' empty p shells aren't projected on, so their neighbours' counts and shares take in part of that weight.", "The remaining notes are on the crystal's structure and ground state.", "r²SCAN can give a metal moments that are too large, or that the real one lacks, and can choose the wrong order."], "structure": {"cell": {"a": 3.925, "c": 7.833}, "sites": [["Nb", "1a", 0, 0, 0], ["Cr", "1b", 0, 0, 0.5], ["Pd", "1c", 0.5, 0.5, 0], ["Pd", "1d", 0.5, 0.5, 0.5], ["Pd", "4i", 0, 0.5, 0.2452]], "relaxed_in": "r²SCAN", "starting_structure": "a calculated one from the Alexandria database"}, "values": {"filled_shells": {"Nb 4d": {"electrons_per_atom": 3.9, "centre_eV": -3.31, "lower_mark_eV": -5.4, "upper_mark_eV": -0.6}, "Cr 3d": {"electrons_per_atom": 4.8, "centre_eV": -1.51, "lower_mark_eV": -4.1, "upper_mark_eV": -0.3}, "Pd 4d": {"electrons_per_atom": 9.3, "centre_eV": -3.11, "lower_mark_eV": -5.0, "upper_mark_eV": -1.1}}, "states_at_the_fermi_level_per_eV_per_atom": 0.41, "mean_states_per_eV_per_atom_in_ranges_from_the_fermi_level": {"−1.5 to 0 eV": 1.09, "−0.3 to 0 eV": 0.83, "0 to 0.3 eV": 0.35, "0 to 1.5 eV": 0.65}, "shares_at_the_fermi_level_percent": {"Pd 4d": 33, "Cr 3d": 32, "Nb 4d": 15, "the rest": 20}, "states_at_the_fermi_level_per_eV_per_atom_of_its_element": {"Nb 4d": 0.49, "Cr 3d": 1.04, "Pd 4d": 0.18}}, "ground_state": {"method": "r²SCAN", "program": "our DFT code", "energy_above_hull_meV_per_atom": 0, "magnetic_order": "antiferromagnetic"}, "notes_on_the_results": {"notes": ["Within 1.5 eV of the Fermi level the density of states, per eV and atom and averaged over about 0.1 eV, is highest (1.36) at −0.50 eV. Within 1.5 eV of the Fermi level it is lowest (0.28) at +0.40 eV."]}, "run_times": {"this_property": ["Our DFT code, r²SCAN single point with density of states (16 atoms, 7×7×7 k-mesh, 13×13×13 k-mesh for the density of states, spin-polarised): 1.7 min on 16 vCPUs (AMD EPYC)."]}}